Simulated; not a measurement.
{"material": "AlN with Mg on 16.7% of the cation sites and Zr on 16.7% of the cation sites, as a (0001) film at -1% biaxial strain", "wanted": "its permittivity, stiffness and piezoelectric constants", "series": ["AlN with 8 Mg on cation sites and 8 X on cation sites, in a cell of 48 formula units, as a film at -1% strain: the element X changes", "AlN with n Mg on cation sites and n Zr on cation sites, in a cell of 48 formula units, as a film at -1% strain: the number n changes", "AlN with 8 Mg on cation sites and 8 Zr on cation sites, in a cell of 48 formula units, as a film: the strain changes", "AlN with 8 X on cation sites and 8 Zr on cation sites, in a cell of 48 formula units, as a film at -1% strain: the element X changes"], "method": "Plane-wave PAW DFT in our DFT code, at 0 K, in a neutral periodic cell of 48 formula units, Al32Mg8Zr8N48, with a smooth cutoff centred at 570 eV (510 in HSE06). Structures were searched with the learned potential PET-MAD, and relaxed on the forces of r²SCAN+rVV10. The cations are in one fixed quasi-random arrangement. The film is a bulk cell with no surfaces, whose plane is held at this strain from the same composition's stress-free wurtzite phase (positive is tensile). Its height is free. Values in r²SCAN, PBEsol and LDA are each relaxed again in that functional, on its own lattice. Gaps are between the last filled and the first empty level on four k-points that include Γ, after a search for lower electronic states, and HSE06's are on the r²SCAN+rVV10 structures. Optical permittivities and Born charges are by perturbation theory, on k-points that our DFT code refines. The ions' harmonic response, the stiffness and the Berry phases are by finite differences on the k-point (¼, ¼, ¼).", "definitions": "Permittivities are relative and at fixed strain, stiffnesses are at fixed field, and piezoelectric constants are the proper ones. All are those of one domain, with no part from moving walls, hopping defects or a change of phase. Axis 3 is c, from a cation to the anion that it bonds along c, and the tensors are averaged about it. d33f = e33/C33 and e31f = e31 − e33·C13/C33 are a clamped film's, kt² = e33²/(e33² + ε₀·ε33·C33), and the sound speed is the longitudinal one at open circuit. Stiffnesses are the slopes of the stress in the strained state, and C13 is that of σ3. The effective polar frequency is that at which one vibration with all the Born charges' strength would give the ions' part of the permittivity. The shifts are means along axis 3, for a field or a strain along it, and linearity is tested only there. Coordinations are Hoppe's effective ones.", "known_errors": ["Mean errors of r²SCAN+rVV10 against measurements at room temperature, with marks that were set beforehand: undoped wurtzites' stiffness, 5% on 15 values (mark 10%); undoped wurtzites' piezoelectric constants, 17% on 6 values (mark 20%); undoped wurtzites' static permittivity, 8% on 5 values (mark 15%); AlScN's stiffness, 5% on 14 values (mark 10%) and 8% on 6 changes with doping (mark 50%); AlScN's piezoelectric constants e, 10% on 11 values (mark 20%) and 22% on 2 changes with doping (mark 50%); AlScN's piezoelectric constants d, 13% on 7 values (mark 30%); d33 in wurtzite alloys other than AlScN, 57% on 4 values (mark 30%), which misses; their gain in d33, 37% on 6 changes with doping (mark 50%); AlN alloys' coupling, 36% on 7 values (mark 30%) and 65% on 2 changes with doping (mark 50%), which misses; AlN alloys' sound speed, 6% on 5 values (mark 7%) and 20% on 3 changes with doping (mark 50%); AlN alloys' static permittivity, 19% on 8 values (mark 20%); wurtzites' optical permittivity, 12% on 11 values (mark 10%) and 37% on 5 changes with doping (mark 50%), which misses.", "For AlN and its alloys alone, the sizes were off by these amounts: static permittivity −35 to +15% (9 values); constants e −13 to +24% (14 values); constants d −22 to +28% (9 values); coupling −4 to +94% (7 values); stiffness −16 to +14% (19 values); optical permittivity −6 to −3% (3 values).", "Most alloys' measured values are films' or resonators', and laboratories differ by up to about half, so that error may not all be the method's. Strained films, GaN's piezoelectric constants and hosts other than AlN, GaN and ZnO weren't checked against measurements.", "Against denser k-meshes, in three alloys, the semilocal permittivities, stiffnesses and e33 moved by 0.2% at most, and the shears' e by under 2%.", "In 8 polar cells VASP, along our DFT code's patterns of shifts, differed on average by 12.6% in the ions' part of ε33, 1.2% in e33 and 0.3% in C33.", "In 12 nitride alloys, the standard deviation between two or three quasi-random arrangements was 0 to 8% in e33, 1 to 12% in d33f and 0 to 5% in ε33."], "phases": {"wurtzite": {"static_permittivity_33": {"r²SCAN+rVV10": 12.27, "r²SCAN": 12.27, "PBEsol": 13.14, "LDA": 12.94}, "static_permittivity_11": {"r²SCAN+rVV10": 9.37, "r²SCAN": 9.38, "PBEsol": 9.97, "LDA": 9.8}, "optical_permittivity_33": {"r²SCAN+rVV10": 5.14, "r²SCAN": 5.11, "PBEsol": 5.65, "LDA": 5.58}, "optical_permittivity_11": {"r²SCAN+rVV10": 4.93, "r²SCAN": 4.9, "PBEsol": 5.39, "LDA": 5.32}, "e33_C_per_m2": {"r²SCAN+rVV10": 2.07, "r²SCAN": 2.0, "PBEsol": 2.17, "LDA": 2.28}, "e31_C_per_m2": {"r²SCAN+rVV10": -0.73, "r²SCAN": -0.7, "PBEsol": -0.74, "LDA": -0.77}, "e15_C_per_m2": {"r²SCAN+rVV10": -0.39, "r²SCAN": -0.37, "PBEsol": -0.4, "LDA": -0.42}, "d33f_pm_per_V": {"r²SCAN+rVV10": 8.02, "r²SCAN": 7.72, "PBEsol": 9.27, "LDA": 9.38}, "e31f_C_per_m2": {"r²SCAN+rVV10": -1.71, "r²SCAN": -1.63, "PBEsol": -1.85, "LDA": -1.98}, "thickness_coupling_kt2_percent": {"r²SCAN+rVV10": 13.2, "r²SCAN": 12.4, "PBEsol": 14.7, "LDA": 15.7}, "C33_GPa": {"r²SCAN+rVV10": 258, "r²SCAN": 259, "PBEsol": 234, "LDA": 243}, "C11_GPa": {"r²SCAN+rVV10": 315, "r²SCAN": 315, "PBEsol": 294, "LDA": 307}, "C12_GPa": {"r²SCAN+rVV10": 148, "r²SCAN": 145, "PBEsol": 142, "LDA": 151}, "C13_GPa": {"r²SCAN+rVV10": 123, "r²SCAN": 120, "PBEsol": 120, "LDA": 129}, "C44_GPa": {"r²SCAN+rVV10": 91, "r²SCAN": 92, "PBEsol": 84, "LDA": 87}, "sound_speed_along_c_km_per_s": {"r²SCAN+rVV10": 8.91, "r²SCAN": 8.9, "PBEsol": 8.58, "LDA": 8.69}, "gap_eV": {"r²SCAN+rVV10": 2.43, "r²SCAN": 2.45, "PBEsol": 2.06, "LDA": 2.04, "HSE06": 3.23}, "lattice_constants_A": {"r²SCAN+rVV10": [3.211, 5.089], "r²SCAN": [3.214, 5.101], "PBEsol": [3.218, 5.089], "LDA": [3.194, 5.042]}, "what_explains_them_in_r²SCAN+rVV10": {"c_over_a": 1.585, "mean_u": 0.386, "least_and_most_buckling_of_a_column_A": [0.37, 0.69], "volume_per_cation_site_A3": 22.72, "density_g_per_cm3": 3.746, "by_element": {"Al": {"coordination": 3.9, "bond_A": 1.896, "bader_charge_e": 2.49, "born_charge_11_33_e": [2.61, 2.73], "shift_against_N_pm_per_MV_per_cm": 0.24, "shift_against_N_pm_per_percent_of_strain": 0.86}, "Mg": {"coordination": 3.9, "bond_A": 2.053, "bader_charge_e": 1.69, "born_charge_11_33_e": [1.84, 2.02], "shift_against_N_pm_per_MV_per_cm": 0.31, "shift_against_N_pm_per_percent_of_strain": 1.43}, "Zr": {"coordination": 3.9, "bond_A": 2.055, "bader_charge_e": 2.28, "born_charge_11_33_e": [3.86, 4.15], "shift_against_N_pm_per_MV_per_cm": 0.48, "shift_against_N_pm_per_percent_of_strain": 2.45}, "N": {"coordination": 3.8, "bond_A": 1.935, "bader_charge_e": -2.32, "born_charge_11_33_e": [-2.69, -2.85]}}, "mean_stress_in_the_plane_GPa": -3.3, "effective_polar_frequency_11_33_per_cm": [607, 505], "ions'_part_of_the_permittivity_33": {"linear": 7.13, "between fields of ±1 MV/cm": 7.12}, "with_the_ions_clamped": {"e33_C_per_m2": -0.54, "C33_GPa": 404}, "ions'_part_of_e33_C_per_m2": {"linear": 2.61, "between strains of ±0.5%": 2.61}}}}, "changes": {"from": "AlN with Mg on 16.7% of the cation sites and Zr on 16.7% of the cation sites, as a (0001) film at 0% biaxial strain", "the wurtzite phase's static permittivity along c": {"r²SCAN+rVV10": -0.52, "r²SCAN": -0.51, "PBEsol": -0.61, "LDA": -0.6, "methods_agree_on_the_sign": "yes"}, "the wurtzite phase's e33, in C/m²": {"r²SCAN+rVV10": -0.3, "r²SCAN": -0.29, "PBEsol": -0.32, "LDA": -0.34, "methods_agree_on_the_sign": "yes"}, "the wurtzite phase's d33 with its plane clamped, in pm/V": {"r²SCAN+rVV10": -2.15, "r²SCAN": -2.06, "PBEsol": -2.7, "LDA": -2.74, "methods_agree_on_the_sign": "yes"}, "the wurtzite phase's thickness coupling kt², in %": {"r²SCAN+rVV10": -4.3, "r²SCAN": -4.1, "PBEsol": -5.0, "LDA": -5.2, "methods_agree_on_the_sign": "yes"}, "the wurtzite phase's C33, in GPa": {"r²SCAN+rVV10": 25, "r²SCAN": 25, "PBEsol": 26, "LDA": 27, "methods_agree_on_the_sign": "yes"}}, "r²SCAN+rVV10_structure_of_the_wurtzite_phase": {"cell_A": [[9.632, 0.0, 0.0], [0.0, 11.122, 0.0], [0.0, 0.0, 10.179]], "fractional_positions": {"Al": "0.9934 0.0100 0.9979; 0.1668 0.2414 0.0011; 0.0026 0.1606 0.2493; 0.9934 0.0070 0.5022; 0.1594 0.2490 0.5033; 0.9987 0.1689 0.7495; 0.1667 0.4088 0.7480; 0.9963 0.6739 0.2602; 0.1617 0.9304 0.2517; 0.9951 0.4970 0.5162; 0.9879 0.6676 0.7475; 0.1648 0.9319 0.7515; 0.3294 0.1667 0.2569; 0.5046 0.4036 0.2534; 0.5076 0.2448 0.5053; 0.3371 0.4929 0.0051; 0.5051 0.7535 0.9905; 0.5045 0.9278 0.2572; 0.5125 0.7573 0.5094; 0.4994 0.9142 0.7479; 0.8317 0.2396 0.9930; 0.6679 0.1567 0.2562; 0.6703 0.9972 0.5021; 0.8330 0.2437 0.5072; 0.6695 0.1605 0.7430; 0.8261 0.4105 0.7470; 0.6587 0.5002 0.9909; 0.8354 0.9246 0.2551; 0.6730 0.5002 0.5129; 0.8310 0.7558 0.5073; 0.6696 0.6685 0.7527; 0.8359 0.9218 0.7514", "Mg": "0.1653 0.4062 0.2498; 0.3398 0.0004 0.0021; 0.3393 0.0067 0.4927; 0.3322 0.1607 0.7383; 0.5033 0.4141 0.7455; 0.3418 0.6657 0.7599; 0.6692 0.9929 0.9956; 0.8245 0.7612 0.9955", "Zr": "0.9971 0.4938 0.9863; 0.1547 0.7639 0.9824; 0.1680 0.7615 0.5134; 0.5022 0.2462 0.9920; 0.3333 0.6709 0.2282; 0.3344 0.4910 0.4951; 0.8351 0.4076 0.2539; 0.6703 0.6703 0.2464", "N": "0.9971 0.0023 0.1890; 0.1629 0.2354 0.1868; 0.9952 0.1684 0.4375; 0.1469 0.4148 0.4499; 0.9987 0.0064 0.6872; 0.1512 0.2533 0.6866; 0.9994 0.1737 0.9385; 0.1800 0.4085 0.9409; 0.9970 0.5149 0.1912; 0.1498 0.7624 0.1970; 0.9922 0.6616 0.4500; 0.1488 0.9251 0.4357; 0.9963 0.4983 0.7066; 0.1530 0.7572 0.7177; 0.9875 0.6640 0.9303; 0.1553 0.9365 0.9366; 0.3342 0.0007 0.2132; 0.5044 0.2422 0.2023; 0.3321 0.1904 0.4414; 0.5238 0.4108 0.4396; 0.3324 0.9815 0.6896; 0.5145 0.2422 0.6865; 0.3253 0.1714 0.9419; 0.4971 0.4255 0.9471; 0.3465 0.4887 0.1981; 0.5055 0.7682 0.1817; 0.3472 0.6755 0.4383; 0.5176 0.9101 0.4391; 0.3198 0.4958 0.6893; 0.5139 0.7500 0.6899; 0.3361 0.6612 0.9771; 0.4995 0.9046 0.9306; 0.6699 0.9991 0.2021; 0.8332 0.2352 0.1846; 0.6723 0.1637 0.4425; 0.8342 0.4142 0.4570; 0.6700 0.9970 0.6882; 0.8340 0.2482 0.6912; 0.6780 0.1649 0.9279; 0.8154 0.4057 0.9406; 0.6599 0.4904 0.1834; 0.8436 0.7601 0.2031; 0.6719 0.6641 0.4497; 0.8366 0.9171 0.4444; 0.6799 0.5077 0.6935; 0.8324 0.7539 0.6924; 0.6581 0.6600 0.9434; 0.8491 0.9254 0.9315"}}, "run_times": ["one phase's search with PET-MAD, and its r²SCAN+rVV10 relaxations in our DFT code (96 atoms): 170 s on 4 vCPUs (AMD EPYC).", "one phase's search with PET-MAD, and its r²SCAN+rVV10 relaxations in our DFT code (96 atoms): 181 s on 8 vCPUs (AMD EPYC).", "one phase's r²SCAN+rVV10 relaxations in our DFT code as a clamped film, with starts and steps from PET-MAD (96 atoms): 142 s on 8 vCPUs (Intel Xeon).", "r²SCAN+rVV10 relaxations and responses to fields and strains, for 1 phase, in our DFT code (96 atoms): 921 s on 16 vCPUs (Intel Xeon).", "the phases relaxed again in r²SCAN, in our DFT code, with steps from PET-MAD (96 atoms): 157 s on 8 vCPUs (Intel Xeon).", "r²SCAN relaxations and responses to fields and strains, for 1 phase, in our DFT code (96 atoms): 799 s on 16 vCPUs (Intel Xeon).", "the phases relaxed again in PBEsol, in our DFT code, with steps from PET-MAD (96 atoms): 68 s on 8 vCPUs (AMD EPYC).", "PBEsol relaxations and responses to fields and strains, for 1 phase, in our DFT code (96 atoms): 238 s on 16 vCPUs (AMD EPYC).", "the phases relaxed again in LDA, in our DFT code, with steps from PET-MAD (96 atoms): 129 s on 8 vCPUs (Intel Xeon).", "LDA relaxations and responses to fields and strains, for 1 phase, in our DFT code (96 atoms): 341 s on 16 vCPUs (Intel Xeon).", "HSE06 single points in our DFT code, with a search for lower electronic states (96 atoms): 139 s on 16 vCPUs (AMD EPYC)."]}